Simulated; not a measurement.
{"material": "amorphous Si₂₈Ge₆Se₄₇Te₁₉", "family": "infrared chalcogenide glasses", "design": {"base": "Se", "second": "Ge", "second_percent": 6, "third": "Si", "third_percent": 28, "fourth": "Te", "fourth_percent": 19}, "nominal_atomic_percent": {"Ge": 6.0, "Se": 47.0, "Si": 28.0, "Te": 19.0}, "method": "One cell of this glass, which learned potentials quenched from the melt and DFT then relaxed. One cell's values scatter about the glass's. The melts were cooled under a load, which was chosen to bring six trial glasses near their measured densities. So fast a quench leaves more disorder than a real glass has, and the composition may really crystallise or unmix. VASP then calculated the cells in r²SCAN+rVV10 at one k-point, without spin. A cell counts as relaxed if no force is over 0.15 eV/Å. A learned potential proposes how the ions follow a strain or a field, and directions in which it slides are pinned. That can leave one cell's modulus a fifth too high. The moduli are Voigt's averages, an upper bound. Neighbours are counted within 0.4 Å of the sum of their covalent radii but not across four-membered rings, and their means are over the atoms. The mean bond length averages each kind of bond's median. The formation energy is from the elements' crystals and molecules, whose runs had their own cutoff and k-meshes, with no correction. The electrons' responses are plain r²SCAN's. The spectrum is of independent electrons on a finer mesh, with the empty bands raised by HSE06's shift. Tauc's line is fitted where α is 100,000 to 400,000 per cm. The index is at 1550 nm, from that spectrum alone. The index leaves out the defects' absorption, below the Tauc gap or under 0.25 eV in r²SCAN. A nearly gapless cell's index can be a fifth from the others'.", "check_against_measurements": {"summary": "Against measurements on chalcogenide films and glasses, this method's mean error, and its root-mean-square error in a change, were: density 3% low and 4% (32 cases, and 1 with no value); Young's modulus 14% low and 20% (32 cases); index 7% high and 11% (18 cases); dielectric constant κ 4% high and 24% (8 cases, and 2 with no value); Tauc gap 22% low and 29% (27 cases). Over amorphous materials of all sorts, they were 1% high and 2% for 50 bond lengths, and 1% high and 13% for 53 coordination numbers. Between like materials the Tauc gap did no better than predicting no change. There were too few cases to judge dielectric constant κ. No formation energy or thermal conductivity was compared.", "properties": {"density": {"bar": "met", "least_change_taken_as_resolved": "10%"}, "Young's modulus": {"bar": "missed, with an error in a change of 20%, against a bar of 13% and 44% for predicting no change", "least_change_taken_as_resolved": "22%"}, "refractive index": {"bar": "missed, with an error in a change of 11%, against a bar of 3.5% and 22% for predicting no change", "least_change_taken_as_resolved": "13%"}, "mean bond length": {"bar": "missed, with an error in a change of 2.7% among films, against a bar of 2% and 22% for predicting no change", "least_change_taken_as_resolved": "4%"}, "mean coordination number": {"bar": "missed, with an error in a change of 13% (15% among films), against a bar of 10% and 69% for predicting no change", "least_change_taken_as_resolved": "17%"}}, "failed": {"Tauc gap, between like materials": "an error in a change of 29%, against a bar of 9% and 24% for predicting no change"}}, "atoms_in_the_cell": {"Ge": 6, "Se": 47, "Si": 28, "Te": 19}, "density_g_per_cm3": 3.659, "youngs_modulus_gpa": 11.461, "mean_coordination": 2.66, "mean_bond_length_angstrom": 2.374, "formation_energy_ev_per_atom": -0.266, "static_dielectric_constant": 7.028, "refractive_index": 2.297, "tauc_gap_ev": 1.823, "bulk_modulus_gpa": 9.144, "shear_modulus_gpa": 4.438, "electronic_dielectric_constant": 5.205, "hse06_gap_between_levels_at_gamma_ev": 1.534, "failures": [], "structure_from_the_learned_potential": {"cubic_cell_side_angstrom": 14.879, "positions_angstrom": {"Ge": [[2.404, 8.75, 12.222], [14.538, 1.015, 4.642], [14.509, 2.583, 6.56], [9.155, 10.623, 1.928], [4.36, 11.104, 13.655], [6.239, 0.975, 1.677]], "Se": [[1.997, 2.174, 1.1], [9.11, 4.686, 5.861], [5.219, 0.066, 8.017], [11.949, 3.618, 14.686], [2.422, 13.245, 9.648], [7.177, 1.02, 4.743], [7.718, 14.117, 10.811], [0.513, 7.572, 13.005], [9.146, 5.435, 9.526], [5.454, 2.414, 14.735], [13.643, 2.207, 2.805], [14.408, 14.634, 8.68], [1.991, 0.499, 4.552], [10.169, 8.801, 3.037], [9.368, 6.224, 0.514], [1.468, 11.528, 4.206], [2.064, 10.982, 12.663], [13.171, 11.94, 11.004], [8.377, 1.796, 8.18], [14.746, 4.699, 5.511], [12.725, 5.673, 11.239], [4.486, 13.912, 12.779], [3.9, 5.533, 1.027], [14.466, 8.181, 4.438], [8.437, 7.996, 6.738], [0.437, 5.318, 1.981], [0.485, 13.948, 1.394], [4.612, 3.209, 3.567], [11.023, 8.895, 10.386], [13.333, 13.852, 4.642], [11.707, 5.225, 3.346], [4.484, 8.206, 13.381], [12.651, 1.945, 11.46], [10.645, 1.228, 5.102], [8.973, 3.005, 2.11], [1.622, 8.771, 1.615], [14.436, 8.644, 9.458], [3.219, 8.275, 10.052], [13.419, 11.064, 2.283], [11.506, 0.214, 1.15], [12.663, 7.336, 0.461], [10.988, 14.578, 9.199], [6.202, 10.935, 11.94], [12.647, 2.978, 7.982], [1.359, 5.257, 9.861], [6.852, 8.348, 9.987], [9.938, 12.459, 3.241]], "Si": [[9.561, 14.304, 2.0], [5.775, 12.943, 11.101], [12.734, 13.115, 9.085], [4.542, 5.489, 3.23], [5.073, 7.612, 11.212], [9.715, 6.216, 7.44], [12.749, 10.187, 9.613], [12.726, 1.145, 9.323], [0.31, 9.893, 3.112], [0.035, 2.122, 11.738], [7.367, 6.178, 5.81], [10.562, 8.16, 0.848], [1.494, 2.963, 10.047], [2.806, 14.705, 11.392], [6.953, 6.103, 9.447], [4.002, 3.255, 1.347], [10.375, 2.12, 0.521], [0.101, 5.702, 11.73], [11.462, 5.486, 1.075], [13.853, 4.374, 3.458], [1.165, 7.14, 3.155], [9.026, 1.172, 3.464], [12.566, 7.351, 9.699], [14.696, 12.723, 3.198], [2.246, 0.239, 2.288], [8.818, 0.582, 6.292], [4.593, 13.008, 9.056], [7.404, 14.651, 8.615]], "Te": [[7.863, 14.156, 0.015], [6.821, 6.583, 3.376], [0.664, 14.75, 12.661], [5.519, 10.081, 4.026], [10.03, 10.228, 14.401], [4.354, 13.832, 1.97], [5.023, 11.002, 7.617], [1.929, 2.224, 7.699], [8.58, 13.081, 7.036], [0.508, 3.915, 13.422], [12.154, 6.674, 7.307], [6.576, 10.674, 1.589], [3.681, 2.163, 11.026], [5.668, 5.183, 11.394], [5.571, 5.423, 7.417], [12.45, 11.312, 7.392], [3.022, 6.718, 4.806], [5.018, 12.549, 5.239], [9.004, 1.356, 13.418]]}}, "structure_relaxed_by_dft": {"cubic_cell_side_angstrom": 14.947, "positions_angstrom": {"Ge": [[2.381, 8.853, 12.314], [14.582, 1.015, 4.669], [14.554, 2.549, 6.614], [9.163, 10.753, 1.903], [4.349, 11.251, 13.737], [6.218, 0.958, 1.789]], "Se": [[1.943, 2.182, 1.09], [9.062, 4.656, 5.882], [5.376, 0.045, 8.143], [12.037, 3.682, 14.78], [2.54, 13.263, 9.643], [7.294, 1.152, 4.808], [7.893, 13.993, 10.853], [0.418, 7.694, 12.953], [9.09, 5.447, 9.577], [5.468, 2.403, 14.899], [13.659, 2.224, 2.856], [14.547, 14.657, 8.732], [1.961, 0.472, 4.547], [10.149, 8.917, 3.032], [9.415, 6.26, 0.582], [1.443, 11.587, 4.192], [2.026, 11.08, 12.787], [13.386, 11.863, 10.986], [8.525, 1.764, 8.307], [14.792, 4.673, 5.563], [12.822, 5.674, 11.261], [4.572, 13.979, 12.802], [3.855, 5.526, 1.052], [14.496, 8.248, 4.47], [8.398, 7.968, 6.764], [0.361, 5.339, 2.005], [0.455, 14.009, 1.379], [4.484, 3.214, 3.632], [11.147, 8.912, 10.374], [13.355, 13.923, 4.619], [11.751, 5.265, 3.405], [4.462, 8.26, 13.452], [12.818, 1.915, 11.558], [10.759, 1.317, 5.136], [9.038, 3.058, 2.11], [1.558, 8.788, 1.616], [14.515, 8.56, 9.311], [3.184, 8.432, 10.131], [13.455, 11.119, 2.28], [11.541, 0.265, 1.104], [12.7, 7.394, 0.514], [11.128, 14.563, 9.397], [6.216, 10.932, 12.05], [12.711, 2.908, 8.074], [1.419, 5.307, 9.891], [6.807, 8.365, 10.005], [10.023, 12.569, 3.211]], "Si": [[9.621, 14.441, 2.024], [5.882, 12.943, 11.162], [12.887, 13.13, 9.142], [4.478, 5.483, 3.258], [5.018, 7.697, 11.266], [9.666, 6.177, 7.474], [12.888, 10.162, 9.564], [12.86, 1.079, 9.423], [0.273, 9.947, 3.12], [0.129, 2.169, 11.782], [7.326, 6.159, 5.819], [10.593, 8.217, 0.878], [1.552, 3.007, 10.076], [2.904, 14.747, 11.365], [6.897, 6.125, 9.466], [3.956, 3.241, 1.382], [10.427, 2.188, 0.501], [0.128, 5.757, 11.742], [11.51, 5.527, 1.131], [13.879, 4.385, 3.512], [1.081, 7.17, 3.162], [9.135, 1.246, 3.501], [12.63, 7.316, 9.683], [14.731, 12.787, 3.189], [2.205, 0.25, 2.278], [8.935, 0.66, 6.342], [4.742, 13.024, 9.119], [7.57, 14.663, 8.685]], "Te": [[7.873, 14.308, 0.054], [6.766, 6.541, 3.393], [0.767, 14.839, 12.648], [5.391, 10.194, 3.969], [10.06, 10.247, 14.449], [4.31, 13.889, 2.005], [5.382, 11.083, 7.673], [1.939, 2.234, 7.734], [8.728, 13.196, 7.004], [0.584, 4.0, 13.462], [12.106, 6.592, 7.321], [6.573, 10.845, 1.606], [3.761, 2.159, 11.017], [5.551, 5.235, 11.394], [5.523, 5.423, 7.438], [12.569, 11.376, 7.389], [2.962, 6.772, 4.796], [4.987, 12.603, 5.292], [9.032, 1.409, 13.478]]}}, "run_times": ["melt and quench on a learned NEP in LAMMPS, and an anneal on PET-MAD-S 1.6, 6 runs (100 atoms): 1,019 to 1,928 s each on 4 vCPUs (AMD EPYC).", "r²SCAN+rVV10 relaxation in VASP, 6 runs (100 atoms): 260 to 751 s each on 16 vCPUs (AMD EPYC, Intel Xeon).", "r²SCAN response to a field in VASP, 4 runs (100 atoms): 953 to 3,061 s each on 16 vCPUs (AMD EPYC, Intel Xeon).", "r²SCAN+rVV10 force constants in VASP, 4 runs (100 atoms): 654 to 1,199 s each on 16 vCPUs (AMD EPYC, Intel Xeon).", "r²SCAN+rVV10 elastic constants in VASP, 6 runs (100 atoms): 929 to 1,818 s each on 16 vCPUs (AMD EPYC, Intel Xeon).", "HSE06 levels in VASP, 4 runs (100 atoms): 135 to 350 s each on 16 vCPUs (AMD EPYC, Intel Xeon).", "r²SCAN optical spectrum in VASP, 4 runs (100 atoms): 406 to 939 s each on 16 vCPUs (AMD EPYC, Intel Xeon)."]}